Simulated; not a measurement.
{"formula": "YNi(SO4)(OH)3", "space_group": "Pnma", "property": "Bader charges", "method": {"name": "r²SCAN+U (U = 2.4 eV on Ni), with Bader's analysis of the density", "program": "our DFT code", "known_error": "In our tests on over 100 crystals, our DFT code's and VASP's mean charges of an element differed by 0.01 e in the median, and by about 0.3 e at most, in perchlorates, where our DFT code's match a calculation with all the electrons."}, "notes": ["Sites are numbered by element in the order of the structure's list, and are given only where an element's atoms differ by 0.05 e or more.", "A Bader charge is not an oxidation state: in a salt it's usually smaller, and in an alloy it also counts how the atoms share the space.", "Our own script averages the atoms' charges, and gives any maximum of the density on a bond between two like atoms of a non-metal or metalloid to those atoms.", "The remaining notes are on the crystal's structure and ground state.", "In our tests on oxides of divalent Mn or Ni, the gap in r²SCAN with a U was mostly too narrow, by up to 1.8 eV.", "r²SCAN+U can choose the wrong magnetic order, or give one to a crystal that really has none."], "values": {"mean_charges_e": {"Y": 2.34, "Ni": 1.38, "H": 0.61, "S": 4.09, "O": -1.38}, "charges_of_unlike_sites_e": {"O1": -1.45, "O2": -1.29, "O3": -1.42, "O4": -1.32, "O5": -1.43}, "mean_basin_volumes_Å3": {"Y": 12.4, "Ni": 8.8, "H": 1.9, "S": 3.5, "O": 14.2}}, "structure": {"cell": {"a": 6.965, "b": 7.249, "c": 10.301}, "sites": [["Y", "4c", 0.2395, 0.25, 0.1977], ["Ni", "4a", 0, 0, 0], ["H", "4c", 0.23, 0.25, 0.9264], ["H", "8d", 0.0235, 0.0485, 0.7622], ["S", "4c", 0.1205, 0.25, 0.5542], ["O", "4c", 0.0517, 0.25, 0.4171], ["O", "4c", 0.1268, 0.25, 0.9901], ["O", "4c", 0.4602, 0.25, 0.853], ["O", "8d", 0.0467, 0.5665, 0.8081], ["O", "8d", 0.2372, 0.082, 0.576]], "relaxed_in": "r²SCAN+U (U = 2.4 eV on Ni)", "starting_structure": "a measured one from the Crystallography Open Database"}, "ground_state": {"method": "r²SCAN+U", "program": "our DFT code", "energy_above_hull_meV_per_atom": 0, "magnetic_order": "antiferromagnetic"}, "run_times": {"this_property": ["Our DFT code, r²SCAN+U single point with Bader charges (52 atoms, 90 k-points, spin-polarised): 2.5 min on 16 vCPUs (AMD EPYC)."]}}